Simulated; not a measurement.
{"formula": "Ag2S2O7", "space_group": "C2/m", "property": "effective masses", "method": {"name": "r²SCAN without spin–orbit coupling or phonons, as the bare bands' conductivity masses, averaged over each edge's carriers at 300 K", "program": "The DFT code and BoltzTraP2 26.3.1", "known_error": "In our tests against HSE06 with spin–orbit coupling, r²SCAN's mean masses were 8% off for the electrons of 12 semiconductors and 13% off for the holes of nine, which were mostly too light."}, "notes": ["A carrier's mass is the harmonic mean over directions.", "The distance to the next band is the least at one k-point, among the states within 0.1 eV of the edge.", "Values are capped at 50 mₑ. A heavier mass is only rough, and the interpolation's noise can make it far too light.", "Coordinates of k are in the reciprocal axes of the conventional cell.", "The remaining notes are on the crystal's structure and ground state.", "r²SCAN puts Cu's and Ag's filled d levels too high, so such a compound's gap is typically 0.8 to 1.5 eV too narrow, and can close."], "caution": "The crystal's structure or ground state is in some doubt; see the notes after the results.", "values": {"electron_mass_mₑ": 0.47, "electron_masses_by_direction_mₑ": {"along a": 0.42, "along b": 0.5, "normal to the ab plane": 0.51}, "electron_density_of_states_mass_mₑ": 0.47, "effective_density_of_conduction_states_at_300_K_per_cm3": 8e+18, "conduction_bottom_at": "Γ", "distance_to_the_next_conduction_band_eV": 2.43, "hole_mass_mₑ": 1.8, "hole_masses_by_direction_mₑ": {"along b": 1.1, "at 21° from [101]": 1.4, "along [10−1]": "over 50"}, "hole_density_of_states_mass_mₑ": 4.4, "effective_density_of_valence_states_at_300_K_per_cm3": 2.3e+20, "valence_top_at": "zone-boundary point k = (0, 0, 0.5)", "distance_to_the_next_valence_band_eV": 0.28}, "structure": {"cell": {"a": 7.019, "b": 9.334, "c": 4.738, "beta": 100.05}, "sites": [["Ag", "4g", 0, 0.3024, 0], ["S", "4i", 0.213, 0, 0.4194], ["O", "2c", 0, 0, 0.5], ["O", "4i", 0.3428, 0, 0.6938], ["O", "8j", 0.221, 0.1308, 0.256]], "relaxed_in": "r²SCAN", "starting_structure": "a calculated one from the Alexandria database"}, "ground_state": {"method": "r²SCAN", "program": "dft", "energy_above_hull_meV_per_atom": 60, "magnetic_order": "none"}, "notes_on_the_results": {"notes": ["Holes, whose edge lies at the zone-boundary point k = (0, 0, 0.5): 1.11 mₑ along b, 1.39 at 21° from [101] and 100 along [10−1], with a harmonic mean of 1.84. Their density-of-states mass, with all bands and valleys, is 4.41 mₑ. At the edge's own wavevector, the next band lies 0.40 eV lower. Among the states within 0.1 eV of the edge, that vertical distance falls to about 0.28 eV.", "The remaining notes are on the crystal's structure and ground state.", "The crystal lies 60 meV per atom above another structure of this formula, one from the Materials Project in space group P-1."]}, "run_times": {"this_property": ["r²SCAN single point with band energies, 2 runs (11 atoms, 75 k-points): 5 s (bands at 1 k-point) and 22 s (bands at 109 k-points) on 4 vCPUs (Intel Xeon).", "r²SCAN single point with band energies, 4 runs (11 atoms, 75 k-points): from 7 s (bands at 257 k-points) to 13 s (bands at 293 k-points) on 16 vCPUs (AMD EPYC), summing to 38 s.", "BoltzTraP2, band interpolation and Boltzmann transport (11 atoms, 4 bands, 619 irreducible k-points): 8 s on 4 vCPUs (Intel Xeon).", "Together these used 12 vCPU-minutes."]}}